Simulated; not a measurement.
{"material": "amorphous Zr₃₅La₁₃Te₅₂ oxide", "nominal_atomic_percent": {"La": 4.43, "O": 65.93, "Te": 17.72, "Zr": 11.93}, "how_its_cells_were_made": "The learned potential PET-MAD-S 1.6 cooled 6 melts of about 100 atoms (starting temperature 3100 to 4100 K) at 69 to 91 K/ps, with its pressure corrected to DFT's, to 45% of their starting temperature, and then to 300 K in a few ps. VASP, in r²SCAN+rVV10 without spin, then relaxed each glass's atoms and volume at 0 K. Springs kept the hot anions from pairing. So fast a quench leaves more disorder than a real glass has, and the composition may really crystallise or unmix.", "cell": "Number 5 of 6. One cell's values scatter about the glass's.", "atoms_in_the_cell": {"La": 4, "O": 66, "Te": 18, "Zr": 12}, "structure": {"method": "A learned potential's quench, last relaxed in r²SCAN+rVV10 by our DFT code.", "cubic_cell_side_angstrom": 11.582, "positions_angstrom": {"La": [[11.24, 6.9, 8.52], [3.76, 7.36, 2.33], [5.01, 11.06, 1.7], [8.08, 8.15, 3.18]], "O": [[2.54, 10.17, 5.89], [0.16, 4.49, 9.2], [7.17, 9.95, 1.06], [9.41, 8.59, 1.07], [6.35, 9.53, 4.27], [5.71, 0.79, 8.2], [5.98, 6.65, 7.32], [6.95, 6.86, 11.2], [8.81, 10.21, 4.27], [5.9, 4.54, 3.66], [0.76, 0.21, 7.27], [9.39, 6.51, 10.15], [3.43, 11.41, 11.5], [1.5, 8.42, 3.88], [1.66, 8.96, 1.31], [0.85, 1.51, 10.26], [4.99, 4.27, 6.47], [10.86, 4.76, 0.31], [7.27, 3.31, 1.83], [4.62, 5.46, 0.65], [2.56, 3.36, 2.29], [9.3, 2.21, 3.17], [2.03, 6.9, 9.47], [4.73, 7.7, 9.62], [10.84, 0.45, 4.76], [3.83, 9.6, 3.16], [8.58, 4.56, 3.62], [6.21, 6.97, 2.5], [11.57, 7.83, 10.87], [1.47, 2.2, 4.58], [0.22, 2.6, 0.91], [10.42, 2.16, 8.62], [8.14, 0.79, 9.67], [10.22, 3.35, 5.94], [9.4, 5.5, 7.46], [6.62, 0.55, 3.19], [4.58, 7.28, 4.92], [7.75, 6.73, 5.17], [0.16, 9.18, 8.25], [5.56, 10.55, 10.09], [0.82, 11.52, 1.07], [9.7, 10.79, 7.34], [7.71, 4.27, 5.97], [2.45, 6.88, 0.32], [11.47, 6.59, 2.06], [2.04, 5.84, 3.03], [0.91, 5.62, 6.87], [8.05, 1.44, 6.99], [4.78, 8.84, 0.69], [5.01, 4.92, 9.4], [8.99, 3.94, 9.63], [10.31, 7.89, 4.2], [11.24, 3.99, 3.01], [7.11, 4.42, 11.15], [8.68, 5.75, 1.43], [2.08, 4.22, 11.39], [3.35, 0.88, 2.83], [6.88, 3.26, 8.66], [8.13, 9.37, 10.24], [3.06, 10.86, 8.66], [9.25, 2.44, 0.14], [11.09, 10.13, 2.89], [4.97, 11.38, 5.34], [2.79, 4.33, 8.57], [5.8, 1.42, 11.24], [4.88, 9.12, 7.13]], "Te": [[7.69, 5.65, 9.77], [4.44, 0.47, 9.97], [0.45, 6.86, 3.91], [6.84, 11.3, 4.83], [1.4, 10.3, 2.57], [1.82, 8.33, 10.85], [3.15, 2.45, 3.78], [2.66, 0.06, 7.02], [11.12, 10.93, 8.51], [4.99, 3.47, 8.18], [7.43, 0.02, 8.09], [9.21, 5.43, 5.53], [4.35, 7.46, 7.78], [1.71, 1.49, 0.37], [8.82, 10.16, 0.18], [1.18, 3.98, 7.68], [10.6, 10.15, 4.79], [7.3, 3.13, 3.77]], "Zr": [[10.16, 6.75, 0.47], [10.95, 2.38, 4.37], [1.11, 4.66, 1.59], [5.92, 5.83, 5.4], [4.33, 9.4, 5.08], [7.46, 2.43, 10.75], [6.44, 5.36, 1.39], [3.3, 5.45, 10.54], [10.88, 3.0, 10.43], [9.54, 3.76, 1.78], [6.03, 8.7, 10.86], [8.94, 3.15, 7.68]]}}, "density": {"method": "The volume that VASP's r²SCAN+rVV10 gave after the learned potential's quench.", "known_error": "It was 4% from the measured density (root mean square) in 45 oxide glasses and dense films.", "g_per_cm3": 5.35}, "thermal_conductivity": {"method": "Calculated by the harmonic theory of Allen and Feldman, in r²SCAN+rVV10 without spin, by our plane-wave PAW DFT code. That relaxed the cell's atoms again at its volume, to 0.003 eV/Å, and found its force constants by perturbation theory, at 500 eV and Γ. They were interpolated to 4×4×4 wavevectors, with the long-ranged forces of the Born charges. A mode's diffusivity sums its couplings to the others by the heat flux, and we gave that sum's delta function a Gaussian's standard deviation of 0.98 meV, which is four spacings of the lower half of the modes. The modes have Bose–Einstein statistics, and the structure is frozen at every temperature. Anharmonicity, the long free paths of sound waves, any electrons' heat and a film's interfaces are left out.", "known_error": "It usually reads low, and it failed its check on films. For about 55 bulk oxide glasses at room temperature, it gave a median 0.8 of the measured value, and 0.65 to 1.1 for eight in ten. About a quarter of those were measured as diffusivities, which we multiplied by our own heat capacities. For 19 oxide and nitride films the median was 0.8 too, but that range was 0.5 to 1.6, and it predicted the changes between one laboratory's films no better than assuming none. In–Zn and In–Ga–Zn oxides read 0.45 to 0.75, and no oxide of Hf or Zr could be checked. Other temperatures are nearly unchecked, and the cold values can be much lower still, as Si₃N₄'s was at 100 K.", "at_300_k_w_per_m_k": 0.562, "along_x_y_and_z_at_300_k_w_per_m_k": [0.579, 0.573, 0.536], "by_temperature_w_per_m_k": {"100 K": 0.305, "150 K": 0.404, "200 K": 0.475, "250 K": 0.526, "300 K": 0.562, "400 K": 0.609, "500 K": 0.635, "600 K": 0.65}}, "dielectric_response": {"method": "Perturbation theory in r²SCAN+rVV10 by our DFT code, on a shifted 2×2×2 mesh, with the ions' part from the harmonic modes at Γ. One soft mode can dominate that part in a cell.", "known_error": "These weren't themselves checked against measurements. In 356 oxide cells both constants were a median 2% above those of a method in VASP, whose static constant erred by about 25% against measured oxides. That one was 1.6 to 1.8 times too high for five of nine films with much La or Zr, and only 0.4 to 0.6 of the four highest measured constants, those of Nb₂O₅, SrTa₂O₆, LaLuO₃ and a bismuth borate.", "electronic_dielectric_constant": 4.25, "static_dielectric_constant": 23.1, "mean_born_charges_e": {"La": 4.35, "O": -2.27, "Te": 3.98, "Zr": 5.04}}, "run_times": ["r²SCAN+rVV10 relaxation, perturbation theory with a field and Allen–Feldman sums in our DFT code (100 atoms): 783 s on 16 vCPUs (AMD EPYC)."]}